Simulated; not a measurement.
{"material": "rutile TiO₂ with 1 B for Ti and 1 Ta for Ti in 8 formula units, in the lowest arrangement found, stress-free", "wanted": "its energy against competing phases", "series": ["rutile TiO₂ with 1 M for Ti and 1 Ta for Ti in 8 formula units, in the lowest arrangement found, stress-free: M changes", "rutile TiO₂ with 1 B for Ti in 8 formula units, made neutral, in the lowest arrangement found, stress-free: what makes it neutral changes", "rutile TiO₂ with 1 B for Ti and 1 M for Ti in 8 formula units, in the lowest arrangement found, stress-free: M changes", "rutile TiO₂ with n times 1 B for Ti and 1 Ta for Ti, in the lowest arrangement found, stress-free: the share changes"], "method": "Plane-wave PAW DFT in VASP 6.6.1 (a patched build, r10), at 0 K and without spin, in a neutral periodic cell, Ti₆BTaO₁₆. It has a cutoff of 600 eV, mostly the GW potentials, a correction for Pulay stress, and 16 k-points, moved a quarter of a step off Γ. The learned potential PET-MAD relaxed all 4 distinct arrangements of the added and missing atoms. It then searched for distortions from 37 shaken starts, and PBEsol relaxed its lowest 3 minima and went on from the lowest. Each functional relaxed the atoms and the lattice itself, and went on downhill wherever a vibration at Γ was unstable, alone or with a strain, whose stiffness was taken from the learned potential. So only distortions with this cell's period were tried. Each other phase has its own search and relaxations, in a cell and on a k-mesh of its own. The α-PbO₂-type cell had no test of its vibrations in DFT. HSE06's energies are for the r²SCAN+rVV10 structures, as PBEsol's on a fine k-mesh plus the hybrid's change from it on a coarse one.", "definitions": "A formula unit is that of the undoped host, TiO₂, with its share of any added or missing atoms. Energies have no zero-point or thermal part, and no surfaces. A cell's framework is the bonds of the cations on Ti's sites, up to 1.3 times each one's mean length. The cell counts as its phase while it keeps most of the ideal framework's bonds, gains few others, and keeps roughly its shape, so it may be tilted, distorted, or rebuilt around a dopant. Coordinations are Hoppe's effective ones.", "known_errors": ["Against measurements, where the first method is judged by marks that were set beforehand.", "The enthalpy from undoped rutile to anatase, brookite and α-PbO₂-type TiO₂, in r²SCAN+rVV10, PBEsol, the LDA and HSE06: 3 changes are off by 169%, 287%, 240% and 305% of their mean size (mark 50%); the sign is right in 0, 0, 0 and 0 of 3 (mark 100%). That misses.", "Every method here puts undoped anatase, brookite and α-PbO₂-type TiO₂ below rutile, though all three are measured to lie above it.", "In four cases, finer k-meshes moved these energies by up to 1.5 meV per formula unit (6% of that difference), and HSE06's by up to 4 meV (1% of that one).", "A doped cell is one arrangement, and not an average over them. So the arrangement, and the cell's shape, can decide the sign of a change, and of a trend with the share.", "The learned potential slightly favours polar forms. Of the first 135 cells that were searched again from another seed, two ended lower, by 1 and 4 meV per formula unit. "], "the anatase phase's energy over the rutile one's, in meV per formula unit": {"r²SCAN+rVV10": 35.5, "PBEsol": -13.4, "LDA": 14.7, "HSE06": -37.1, "methods_agree_on_the_sign": "no"}, "the α-PbO₂-type phase's energy over the rutile one's, in meV per formula unit": {"r²SCAN+rVV10": 1.3, "PBEsol": 5.5, "LDA": -1.7, "HSE06": 18.5, "methods_agree_on_the_sign": "no"}, "changes": {"from": "rutile TiO₂, stress-free", "the anatase phase's energy over the rutile one's, in meV per formula unit": {"r²SCAN+rVV10": 39.8, "PBEsol": 49.4, "LDA": 49.3, "HSE06": 54.2, "methods_agree_on_the_sign": "yes"}, "the α-PbO₂-type phase's energy over the rutile one's, in meV per formula unit": {"r²SCAN+rVV10": 27.9, "PBEsol": 27.9, "LDA": 26.8, "HSE06": 24.7, "methods_agree_on_the_sign": "yes"}}, "each_phase_in_r²SCAN+rVV10": {"rutile": {"space_group": "P1", "a_b_c_A": [4.694, 4.601, 2.92], "volume_per_formula_unit_A3": 31.53, "mean_bond_A_and_coordination": {"Ti": [1.936, 5.5], "Ta": [1.977, 5.9], "B": [1.391, 3.0]}, "framework's_bonds": {"ideal": 48, "lost": 3, "new": 0}, "largest_shift_from_an_ideal_site_A": 1.15, "HSE06_gap_eV": 3.76}, "anatase": {"space_group": "P1", "a_b_c_A": [3.788, 3.797, 9.489], "volume_per_formula_unit_A3": 34.1, "mean_bond_A_and_coordination": {"Ti": [1.94, 5.7], "B": [1.38, 3.0], "Ta": [1.954, 5.6]}, "framework's_bonds": {"ideal": 48, "lost": 3, "new": 0}, "largest_shift_from_an_ideal_site_A": 1.13, "HSE06_gap_eV": 3.81}, "α-PbO₂-type": {"space_group": "P1", "a_b_c_A": [4.62, 5.513, 4.871], "volume_per_formula_unit_A3": 31.01, "mean_bond_A_and_coordination": {"Ti": [1.93, 5.3], "B": [1.388, 3.0], "Ta": [1.962, 5.4]}, "framework's_bonds": {"ideal": 48, "lost": 3, "new": 0}, "largest_shift_from_an_ideal_site_A": 1.15, "HSE06_gap_eV": 4.32}}, "run_times": ["a search with the learned potential PET-MAD, 3 runs (24 atoms): 81 to 145 s each on 16 vCPUs (AMD EPYC).", "PBEsol relaxation in VASP, 15 runs (24 atoms): 82 to 1,241 s each on 16 vCPUs (AMD EPYC, Intel Xeon).", "PBEsol forces on displaced atoms in VASP, 18 runs (24 atoms): 741 to 1,425 s each on 16 vCPUs (AMD EPYC, Intel Xeon).", "r²SCAN+rVV10 relaxation in VASP, 3 runs (24 atoms): 450 to 1,191 s each on 16 vCPUs (AMD EPYC, Intel Xeon).", "PBEsol permittivity and Born charges by perturbation theory in VASP, 3 runs (24 atoms): 811 to 1,052 s each on 16 vCPUs (AMD EPYC, Intel Xeon).", "r²SCAN+rVV10 forces on displaced atoms in VASP, 15 runs (24 atoms): 432 to 1,179 s each on 16 vCPUs (AMD EPYC, Intel Xeon).", "r²SCAN+rVV10 relaxation under constant forces in VASP, 5 runs (24 atoms): 804 to 2,308 s each on 16 vCPUs (AMD EPYC, Intel Xeon).", "r²SCAN+rVV10 levels on a fine mesh in VASP (24 atoms): 527 s on 16 vCPUs (AMD EPYC).", "PBEsol relaxation under constant forces in VASP, 2 runs (24 atoms): 266 to 780 s each on 16 vCPUs (Intel Xeon).", "PBEsol levels on a fine mesh in VASP, 4 runs (24 atoms): 208 to 434 s each on 16 vCPUs (AMD EPYC, Intel Xeon).", "LDA relaxation in VASP, 3 runs (24 atoms): 97 to 403 s each on 16 vCPUs (AMD EPYC, Intel Xeon).", "LDA forces on displaced atoms in VASP, 8 runs (24 atoms): 137 to 1,019 s each on 16 vCPUs (AMD EPYC, Intel Xeon).", "LDA permittivity and Born charges by perturbation theory in VASP (24 atoms): 1,026 s on 16 vCPUs (AMD EPYC).", "LDA relaxation under constant forces in VASP, 2 runs (24 atoms): 301 to 494 s each on 16 vCPUs (AMD EPYC, Intel Xeon).", "LDA levels on a fine mesh in VASP (24 atoms): 331 s on 16 vCPUs (AMD EPYC).", "HSE06 single point in VASP, 3 runs (24 atoms): 1,036 to 1,234 s each on 32 vCPUs (AMD EPYC).", "dielectric-dependent hybrid single point in VASP (24 atoms): 1,004 s on 32 vCPUs (Intel Xeon).", "a search with the learned potential PET-MAD (24 atoms): 136 s on 32 vCPUs (AMD EPYC)."]}